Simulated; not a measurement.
{"conductor": "Rh (fcc)", "space_group": "Fm-3m (225)", "shape": "a free-standing (111) film", "atoms_in_the_bare_cut's_repeat": "Rh3", "cover_on_the_upper_face": "F", "nominal_thickness_nm_at_r²SCAN's_lattice": 0.66, "series": ["The (111) films of Rh (fcc), with F on the upper face", "Covers on the 0.66 nm (111) film of Rh (fcc)"], "about": "The ballistic conductance counts the channels that are open along the current, with the atoms at rest. It's the most that this perfect periodic structure could pass, with ideal contacts, and isn't a resistivity: a real line conducts far less once it's longer than a mean free path, and roughness can scatter its surface's states most.", "method": "Plane-wave PAW DFT in VASP, in r²SCAN, PBEsol and RPBE, at 450 eV, with the datasets F and Rh_pv, about 13 Å of vacuum and no dipole correction. The structure is r²SCAN's, and in PBEsol and RPBE it's scaled evenly to that method's own bulk volume, without being relaxed again. The self-consistent run, which gives the work function, has a Gaussian smearing of 0.06 eV, and k-points that span 60 Å or more. In its fixed potential we took the bands and their slopes at 1370 k-points in r²SCAN, on a mesh that is 3 times as fine near the Fermi level. Our own script then continued each level linearly across its cell of that mesh, found the chemical potential at 300 K, and averaged the number of open channels over the electrons' energies. The bulk's values are calculated likewise, along the same direction. The nominal thickness is that of a layer that holds the conductor's atoms at the bulk's mean volume for an atom. The adsorption energy is over the bare film and half of a molecule of F2, at 0 K and with no zero-point energy, so a negative one binds. 1 fΩ m² is 10⁻¹⁵ Ω m², and one quantum is 77.5 µS.", "structure_found_by": "It's a flat cut through the crystal. It keeps r²SCAN's bulk lattice along its plane, in the shortest repeat. PBEsol relaxed all its atoms, both as cut and from a shaken start with no symmetry. The shaken one ended no lower, to within 4 meV, so r²SCAN then relaxed the other. Longer repeats and other packings weren't searched, so it needn't be the lowest form, and a real film might reconstruct or break up. One F atom in each 2 of those repeats was then set on the upper face at 6 places in turn, and the whole film was shaken and relaxed in PBEsol. Those ended up to 0.14 eV apart, and r²SCAN relaxed the lowest, in any symmetry that it nearly had and that cost it no energy. It did the same for the next that was over 0.02 eV higher, and this is the lower of the two. Other coverages, other orders and starts beneath the face weren't tried. The cover has one atom in every 2 repeats of the bare film, or 8.0 per nm². It's perfectly ordered, so it changes the bands but scatters nothing. Its atoms lie 2.7 Å apart, in rows that are 4.7 Å apart and run at 60° to [10-1] and 30° to [1-21]. r²SCAN's relaxation has 0.1 eV of smearing, and k-points that span 40 Å or more. With those it also tried a start with parallel moments and one with mixed signs. No moment of 0.1 μB stayed that lowers the cell by 3 meV, so the final runs start with no spin.", "tests": "Our sums gave free electrons' exact conductance within 1% in one, two and three dimensions, but they can miscount at a node or a small gap, usually upwards, unless the mesh there is very fine. Several metals' bulk conductances are within about 1% of those that a second code, our DFT code, gave by another method, and CoSi's and CuAl2's within 3%. A finer mesh moved most tested bulks' by at most about 1%. In seven films, of Cu, Ru, Mo, NiAl, MoP, CoSi and NbAs, a cutoff of 600 eV, 5 Å more vacuum, denser k-points or a finer mesh for the bands moved r²SCAN's conductance by at most 1.1%, its excess energy by 0.4% and its work function by 0.03 eV (0.7%). ", "lab_check": "The conductance hasn't been checked against measurements. The work functions missed our check, on 24 clean faces of ten elements, in films of 1.5 nm or more, against Derry, Kern and Worth's recommended values (as arXiv:1902.07811 quotes them). On average r²SCAN's were 0.28 eV (5.9%) off, PBEsol's 0.20 eV (4.2%) and RPBE's 0.41 eV (8.7%), mostly too low, where our mark was 5%. Their changes between faces were 38 to 43% off, against a mark of 35%, though about 89% had the right sign.", "results": {"r²SCAN": {"ballistic_conductance_along": {"[10-1]": {"in_quanta_of_2e2_over_h_per_nm_of_width": 13.5, "per_area_of_the_cross_section_per_fOhm_m2": 1.59, "the_bulk's_per_fOhm_m2": 2.31, "over_the_bulk's": 0.687, "over_the_bare_film's": 0.756, "quanta_with_the_chemical_potential_shifted_by_eV": {"-0.2": 14.3, "-0.1": 14.5, "+0.1": 12.2, "+0.2": 12.3}, "conductivity_over_the_bulk's_if_all_states_had_one_lifetime": 0.476}, "[1-21]": {"in_quanta_of_2e2_over_h_per_nm_of_width": 14.0, "per_area_of_the_cross_section_per_fOhm_m2": 1.64, "the_bulk's_per_fOhm_m2": 2.31, "over_the_bulk's": 0.712, "over_the_bare_film's": 0.808, "quanta_with_the_chemical_potential_shifted_by_eV": {"-0.2": 14.5, "-0.1": 14.6, "+0.1": 12.9, "+0.2": 13.1}, "conductivity_over_the_bulk's_if_all_states_had_one_lifetime": 0.497}}, "density_of_states_at_the_chemical_potential_per_eV_and_atom_of_the_conductor": 1.38, "the_bulk's_density_of_states": 1.23, "mean_of_the_two_faces'_work_functions_eV": 5.89, "adsorption_energy_eV_per_atom": -2.7}, "PBEsol": {"lengths_scaled_by": 0.9935, "ballistic_conductance_along": {"[10-1]": {"in_quanta_of_2e2_over_h_per_nm_of_width": 13.6, "per_area_of_the_cross_section_per_fOhm_m2": 1.6, "the_bulk's_per_fOhm_m2": 2.33, "over_the_bulk's": 0.689, "over_the_bare_film's": 0.757, "quanta_with_the_chemical_potential_shifted_by_eV": {"-0.2": 14.4, "-0.1": 14.8, "+0.1": 12.7, "+0.2": 13.2}, "conductivity_over_the_bulk's_if_all_states_had_one_lifetime": 0.472}, "[1-21]": {"in_quanta_of_2e2_over_h_per_nm_of_width": 14.1, "per_area_of_the_cross_section_per_fOhm_m2": 1.67, "the_bulk's_per_fOhm_m2": 2.32, "over_the_bulk's": 0.718, "over_the_bare_film's": 0.809, "quanta_with_the_chemical_potential_shifted_by_eV": {"-0.2": 14.6, "-0.1": 14.9, "+0.1": 13.4, "+0.2": 13.9}, "conductivity_over_the_bulk's_if_all_states_had_one_lifetime": 0.495}}, "density_of_states_at_the_chemical_potential_per_eV_and_atom_of_the_conductor": 1.39, "the_bulk's_density_of_states": 1.24, "mean_of_the_two_faces'_work_functions_eV": 5.87, "adsorption_energy_eV_per_atom": -2.51}, "RPBE": {"lengths_scaled_by": 1.0128, "ballistic_conductance_along": {"[10-1]": {"in_quanta_of_2e2_over_h_per_nm_of_width": 13.4, "per_area_of_the_cross_section_per_fOhm_m2": 1.56, "the_bulk's_per_fOhm_m2": 2.26, "over_the_bulk's": 0.688, "over_the_bare_film's": 0.761, "quanta_with_the_chemical_potential_shifted_by_eV": {"-0.2": 13.9, "-0.1": 14.4, "+0.1": 12.5, "+0.2": 12.8}, "conductivity_over_the_bulk's_if_all_states_had_one_lifetime": 0.47}, "[1-21]": {"in_quanta_of_2e2_over_h_per_nm_of_width": 13.9, "per_area_of_the_cross_section_per_fOhm_m2": 1.61, "the_bulk's_per_fOhm_m2": 2.26, "over_the_bulk's": 0.715, "over_the_bare_film's": 0.811, "quanta_with_the_chemical_potential_shifted_by_eV": {"-0.2": 14.1, "-0.1": 14.6, "+0.1": 13.2, "+0.2": 13.3}, "conductivity_over_the_bulk's_if_all_states_had_one_lifetime": 0.491}}, "density_of_states_at_the_chemical_potential_per_eV_and_atom_of_the_conductor": 1.56, "the_bulk's_density_of_states": 1.38, "mean_of_the_two_faces'_work_functions_eV": 5.69, "adsorption_energy_eV_per_atom": -2.2}}, "agreement_on_the_conductance_per_area": {"[10-1]": {"range_across_methods_as_percent_of_their_mean": 3, "it_is": "below the bulk's in every method"}, "[1-21]": {"range_across_methods_as_percent_of_their_mean": 3, "it_is": "below the bulk's in every method"}}, "inside_the_film": {"about": "In r²SCAN. The shares of the conductance along [10-1] weigh each state by its projections on the atoms' spheres, which favour d orbitals.", "layers": 3, "spacings_of_the_top_layers_in_the_bulk_and_here_A": [[2.197, 2.116], [2.197, 2.155]], "the_cover": {"atoms_per_nm2": 8.0, "height_over_the_conductor's_highest_atom_A": 1.6, "bonds_within_1.25_times_its_shortest_A": {"Rh": [2.1, 2.31, 2.31]}, "percent_of_the_conductance": 1.4}, "percent_of_the_conductance_by_layer_from_the_top": [["Rh2", 33.9], ["Rh2", 33.1], ["Rh2", 31.6]]}, "structure_in_r²SCAN": {"repeat_A": [[4.0353, 2.3298, 0.0], [-1.3451, 2.3298, 0.0]], "currents'_directions": {"[10-1]": [1.0, 0.0, 0.0], "[1-21]": [0.0, -1.0, 0.0]}, "atoms_A": [["Rh", 2.692, 1.554, 7.441], ["Rh", 1.326, 0.766, 9.687], ["Rh", -0.029, -0.016, 11.729], ["Rh", 4.047, 3.89, 7.488], ["Rh", 2.672, 3.096, 9.552], ["Rh", 1.302, 2.305, 11.742], ["F", 2.832, 1.635, 13.338]]}, "run_times": ["r²SCAN relaxation of a bulk crystal, in VASP, 2 runs (1 atoms): 15 to 30 s each on 16 vCPUs (AMD EPYC).", "r²SCAN bands of a bulk crystal, in VASP (1 atoms): 231 s on 16 vCPUs (Intel Xeon).", "PBEsol relaxation of a bulk crystal, in VASP, 2 runs (1 atoms): 5 to 12 s each on 16 vCPUs (AMD EPYC).", "PBEsol bands of a bulk crystal, in VASP (1 atoms): 99 s on 16 vCPUs (AMD EPYC).", "RPBE relaxation of a bulk crystal, in VASP, 2 runs (1 atoms): 14 to 16 s each on 16 vCPUs (AMD EPYC).", "RPBE bands of a bulk crystal, in VASP (1 atoms): 103 s on 16 vCPUs (AMD EPYC).", "PBEsol relaxation of a film, in VASP, 10 runs (3 to 7 atoms): 28 to 1,136 s each on 16 vCPUs (AMD EPYC, Intel Xeon).", "r²SCAN relaxation of a film, in VASP, 3 runs (3 to 7 atoms): 98 to 939 s each on 16 vCPUs (AMD EPYC, Intel Xeon).", "r²SCAN single point of a film, in VASP, 7 runs (3 to 7 atoms): 114 to 464 s each on 16 vCPUs (AMD EPYC, Intel Xeon).", "r²SCAN bands of a film, in VASP, 2 runs (3 to 7 atoms): 680 to 3,203 s each on 16 vCPUs (AMD EPYC, Intel Xeon).", "r²SCAN single point of a bulk crystal, in VASP (1 atoms): 71 s on 16 vCPUs (Intel Xeon).", "PBEsol bands of a film, in VASP, 2 runs (3 to 7 atoms): 296 to 1,519 s each on 16 vCPUs (AMD EPYC).", "PBEsol single point of a bulk crystal, in VASP (1 atoms): 22 s on 16 vCPUs (AMD EPYC).", "RPBE bands of a film, in VASP, 2 runs (3 to 7 atoms): 202 to 1,921 s each on 16 vCPUs (AMD EPYC).", "RPBE single point of a bulk crystal, in VASP (1 atoms): 17 s on 16 vCPUs (AMD EPYC).", "r²SCAN relaxation of a film, in VASP, which ended unfinished (7 atoms): 3,033 s on 16 vCPUs (AMD EPYC).", "r²SCAN relaxation of a molecule, in VASP, 2 runs (2 atoms): 22 to 31 s each on 16 vCPUs (AMD EPYC).", "r²SCAN single point of a molecule, in VASP (2 atoms): 42 s on 16 vCPUs (AMD EPYC).", "PBEsol single point of a film, in VASP (3 atoms): 37 s on 16 vCPUs (AMD EPYC).", "PBEsol relaxation of a molecule, in VASP, 2 runs (2 atoms): 6 to 47 s each on 16 vCPUs (AMD EPYC).", "PBEsol single point of a molecule, in VASP (2 atoms): 12 s on 16 vCPUs (AMD EPYC).", "RPBE single point of a film, in VASP (3 atoms): 62 s on 16 vCPUs (AMD EPYC).", "RPBE relaxation of a molecule, in VASP, 2 runs (2 atoms): 8 to 17 s each on 16 vCPUs (AMD EPYC).", "RPBE single point of a molecule, in VASP (2 atoms): 12 s on 16 vCPUs (AMD EPYC)."]}